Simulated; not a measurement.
{"formula": "BaZrO3", "space_group": "Pm-3m", "property": "relaxed structure and ground state", "method": {"name": "vdW-DF-cx", "program": "VASP 6.6.1", "in_general": "The crystal is relaxed with density functional theory in VASP, a plane-wave PAW code, using vdW-DF-cx, a nonlocal van der Waals functional, with spin. DFT starts from a learned potential's guess (PET-MAD or PET-OMat) where that lies near the starting structure, and from the starting structure too where the guess goes far. A few collinear magnetic orders are tried wherever a moment survives, and the relaxation keeps the starting symmetry unless such an order lowers it. All this is at 0 K, for perfectly ordered crystals, without zero-point energy, spin–orbit coupling or a Hubbard U. VASP gives the energies, forces and stresses, and our own optimiser moves the atoms and the cell, with the stress corrected for the finite cutoff."}, "values": {"volume_Å3_per_atom": 14.7, "density_g_per_cm3": 6.25, "formation_energy_eV_per_atom": -3.47, "band_gap_eV": 3.23, "least_direct_gap_eV": 3.42, "magnetic_order": "none"}, "structure": {"cell": {"a": 4.189}, "sites": [["Ba", "1a", 0, 0, 0], ["Zr", "1b", 0.5, 0.5, 0.5], ["O", "3c", 0, 0.5, 0.5]], "relaxed_in": "vdW-DF-cx", "starting_structure": "a measured one from the Crystallography Open Database", "before_relaxation": {"space_group": "Pm-3m", "cell": {"a": 4.191}, "sites": [["Ba", "1a", 0, 0, 0], ["Zr", "1b", 0.5, 0.5, 0.5], ["O", "3c", 0, 0.5, 0.5]]}}, "measured": ["Measured at an unlisted temperature: a = 4.191 Å (Levin et al., Journal of Solid State Chemistry 175, 170, 2003; COD 1532743). The relaxed volume is 0.1% smaller."], "notes_on_the_results": {"notes": ["Relaxed BaZrO₃: space group Pm-3m, 5 atoms in the primitive cell, 14.70 Å³ per atom, 6.25 g/cm³", "Neighbours: Ba has 12 O at 2.96 Å [BaO₁₂ cuboctahedron]. Zr has 6 O at 2.09 Å [ZrO₆ octahedron]. O has 2 Zr at 2.09 Å (180° apart) and 4 Ba at 2.96 Å. The shortest Ba–Zr distance is 3.63 Å.", "Formation energy: −3.470 eV per atom, from bcc Ba (space group Im-3m), hcp Zr (space group P6_3/mmc) and O₂ molecules.", "Magnetism: no moments survive from a start with parallel spins.", "Band gap (vdW-DF-cx): 3.23 eV, indirect, from R to Γ. The least direct gap is 3.42 eV, at Γ."]}, "run_times": {"this_calculation": ["VASP, vdW-DF-cx single point, 2 runs (5 atoms): 22 s (256 k-points) and 24 s (54 k-points, spin-polarised, light settings) on 16 vCPUs (AMD EPYC).", "The learned potential PET-OMat, finite-difference Hessian to precondition DFT's relaxation (5 atoms): 9 s on 4 vCPUs (AMD EPYC).", "VASP, vdW-DF-cx relaxation (5 atoms, 54 k-points, 3 steps): 26 s on 16 vCPUs (AMD EPYC).", "VASP, vdW-DF-cx single point with band energies (5 atoms, 128 k-points, bands at 52 k-points): 38 s on 16 vCPUs (AMD EPYC).", "Together these used 30 vCPU-minutes."]}}